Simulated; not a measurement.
{"stack_from_the_bottom_up": "Al-terminated CuAl2(110) | about 15 O atoms per nm² | Al2-terminated CuAl2(110)", "subject": "The electrical resistance and the adhesion of a join that holds foreign atoms, such as an etch, a precursor or the air leaves, as at the floor of a via in a chip's wiring.", "series": ["Conductors on both sides of about 15 O atoms per nm² (what changes is the conductor)", "O between two crystals of Al-terminated CuAl2(110) (what changes is its amount)"], "method": {"structure": "Plane-wave PAW r²SCAN in our DFT code, at 0 K, with a smooth cutoff centred on 540 eV and no spin–orbit coupling. The slab has 114 atoms and 61 Å², with vacuum beyond it and a dipole correction. Its crystals share one plane lattice, at which each bulk was relaxed along the normal. Each lead's outer planes keep that bulk's spacing, and the upper ones move as one block. The rest was relaxed with 12 k-points in the plane and 0.2 eV of Gaussian smearing, without spin.", "search": "The learned potentials PET-MAD-XS and PET-MAD proposed forms, in 1,935 relaxations and short anneals. Those varied each crystal's translation and twin, the foreign atoms' places, those of a compound's unlike atoms, and the number of each lead's atoms at its face (by whole formula units), which come from or go to its bulk. The first, independent searches ended 0.00, 0.01, 0.01 and 0.11 J/m² over PET-MAD's lowest, and others went on from their forms, so a lower one may well exist. r²SCAN relaxed 14 forms, and the lowest that kept both leads' crystals whole is given, whose start PET-MAD had put 0.01 J/m² over its own. The faces, their orientation and the repeat were chosen, and the foreign atoms were kept at the join and from forming a gas's molecules, so their loss wasn't tried.", "resistance": "Landauer transmission at zero bias between two semi-infinite perfect crystals, from plane-wave PAW DFT in our DFT code, in r²SCAN, PBEsol and LAK (the meta-GGA of Lebeda, Aschebrock and Kümmel), all on one structure. The junction's potential comes from a slab of 201 atoms, with about 15 Å or more of each crystal, k-points that span 38 Å or more, a Gaussian smearing of 0.1 eV and no search for lower electronic states. Each crystal's potential comes from a bulk run of its own. The plane waves fade out smoothly around 540 eV in r²SCAN, 510 eV in PBEsol and 570 eV in LAK. The conductance per area, G, is averaged over the electrons' energies at 300 K, with the atoms at rest, and is summed over 100 inequivalent k-points in r²SCAN, on a fixed mesh of 14×14. With G₁ and G₂ the perfect crystals' ballistic conductances, the specific resistance is 1/G − (1/G₁ + 1/G₂)/2, a formula that takes the arriving electrons' directions to be randomised. 1 fΩ m² is 10⁻¹⁵ Ω m².", "adhesion": "The work of separation is the least that was found for a cut at the join, with the foreign atoms free to take any place on either face, so a fast crack may need more. The leads' atoms only relax after each such move, though that can rebuild a face. None comes from or goes to the bulk on parting, so the faces keep any vacancies of the join. The potentials relaxed 1,055 partings, and r²SCAN their best 4. Those came from two independent searches, whose works differed by 0.19 J/m² (12.2%). They tried other places for the foreign atoms only in cuts that ran among them or within about a plane of the nearest, though then from any depth, and only relaxed the other cuts. Each half keeps the stack's plane lattice, and was shaken and relaxed by r²SCAN, with no other search for reconstructions. The energies are single points with 28 k-points and 0.15 eV of smearing, extrapolated to none, each with a search for lower electronic states, which tries other magnetic orders in r²SCAN only. PBEsol and RPBE use r²SCAN's structures, scaled evenly to their own mean volume of the two leads."}, "checks_and_errors": {"resistance": "This method missed its lab check. On sharp joins of 27 pairs of elemental metals, the main method differed from the resistances measured in cold, mostly sputtered multilayers by a factor of 1.8 on average, with 16 too high, and several off by over threefold. A magnet counted by a quarter of the sum of its two spins' resistances. Without the 4 pairs that mix most in those samples the mean factor was 1.6. Where two pairs' measurements differ by over 75%, it ordered them rightly 83% of the time. Through a layer of h-BN it was many orders of magnitude under the one measurement, whose transferred sheet may not have been in clean contact. We found no usable measurement for a conducting liner, a residue or a compound's join. As a second code, SIESTA with TBtrans repeated 88 of our smaller junctions in PBEsol, on the same structures and by the same formula. Of those, 53 had a liner or residue, and 81 were drawn at random. It gave no result on 2 more. It hadn't finished 2 more. Our DFT code's whole resistance differed from SIESTA's by a median 1.9%, and by at most 17%.", "adhesion": "Works of adhesion missed our lab check, on 12 similar pairs, nearly all with Cu. Clean cells at 0 K differed from the measurements, most of which were made hot, by 99% of their size on average (10 too high).", "our_tests_of_these_stacks": "In 12 stacks, longer leads with refined k-points moved the resistance by under 4%, but by 9% through graphene. In eight, denser k-points moved the work by under 1%. The structure is far less sure. Nearly tied forms have differed twofold in resistance. In ten such joins a repeat of 1.6 to 2 times the area, with nearly the same amount, changed the resistance by a median 11% and by up to 33%. It changed the work by a median 11% and by up to 43%, except that the weakest join's doubled. Those changes include any misses of the searches. In 12 drawn at random, a search of twice the effort from another seed ended over 0.01 J/m² lower twice and higher twice, by up to 0.09 J/m² (about 4% of a typical work). ", "limits": "A join with foreign atoms is in the lowest form that was found with the conductors' faces free to rearrange, and not as a process would leave it. Leads of one conductor are aligned or twinned, so their clean join has no ordinary grain boundary and little or no resistance, whereas two conductors' has its own. The repeat is too small for wide islands. Semilocal functionals can make an oxide or a halide conduct too well."}, "layers_in_r²SCAN": {"lower CuAl2": {"crystal": "θ phase", "surface_cells": 3, "principal_strains_in_the_plane_percent": [0.0, 0.0], "strain_along_the_normal_percent": 0.0}, "O": {"atoms": {"O": 9}, "atoms_per_nm2": 14.7, "range_of_their_heights_A": 0.6}, "upper CuAl2": {"crystal": "θ phase", "surface_cells": 3, "principal_strains_in_the_plane_percent": [0.0, 0.0], "strain_along_the_normal_percent": 0.0, "least_angle_between_its_closest_rows_and_those_of_the_crystal_below_deg": 0}, "the_conductor's_atoms_at_the_join_beyond_two_perfect_faces": 3}, "resistance": {"by_method": {"r²SCAN": {"specific_resistance_fOhm_m2": 16.8, "conductance_per_fOhm_m2": 0.05575, "perfect_crystal's_ballistic_conductance_per_fOhm_m2": 0.895, "percent_of_channels_reflected": 93.8, "change_in_the_resistance_on_every_other_k_point_percent": -0.4}, "PBEsol": {"specific_resistance_fOhm_m2": 12.4, "conductance_per_fOhm_m2": 0.07394, "perfect_crystal's_ballistic_conductance_per_fOhm_m2": 0.923, "percent_of_channels_reflected": 92.0, "change_in_the_resistance_on_every_other_k_point_percent": -0.1}, "LAK": {"specific_resistance_fOhm_m2": 18.8, "conductance_per_fOhm_m2": 0.05004, "perfect_crystal's_ballistic_conductance_per_fOhm_m2": 0.88, "percent_of_channels_reflected": 94.3, "change_in_the_resistance_on_every_other_k_point_percent": -1.3}}, "range_across_methods_as_percent_of_their_mean": 39.9, "what_it_adds_to_a_via_of_10_by_10_nm_in_r²SCAN_ohm": 168}, "adhesion": {"the weakest cut": {"work_of_separation_J_m2": {"r²SCAN": 1.54, "PBEsol": 1.53, "RPBE": 0.99}, "O_atoms_on_each_half": {"lower": 9, "upper": 0}, "outer_layers_of_each_relaxed_half_ending_at_its_face": {"lower": "9 Al + 8 O (over 2.1 Å) / 1 O", "upper": "3 Al / 6 Al / 3 Al / 6 Cu + 3 Al"}, "work_functions_of_the_parted_faces_in_r²SCAN_eV": {"lower half": 3.13, "upper half": 4.38}}}, "other_low_forms": [{"r²SCAN_energy_over_the_given_form_J_m2": 0.026, "r²SCAN_specific_resistance_fOhm_m2": 18.0, "doubts": ["Some of these results are doubtful; see the notes after them."], "notes_on_the_results": {"doubts": ["In r²SCAN: a crystal's potential in the slab strays from its bulk's by over 0.15 eV somewhere, so the slab may be too short."]}}, {"r²SCAN_energy_over_the_given_form_J_m2": 0.029, "r²SCAN_specific_resistance_fOhm_m2": 16.3, "doubts": ["Some of these results are doubtful; see the notes after them."], "notes_on_the_results": {"doubts": ["In r²SCAN: a crystal's potential in the slab strays from its bulk's by over 0.15 eV somewhere, so the slab may be too short."]}}], "with_copper_for_comparison": {"Cu(111) | about 15 O atoms per nm² | Cu(111)": {"specific_resistance_fOhm_m2": {"r²SCAN": 2.24, "PBEsol": 2.09, "LAK": 2.35}, "work_of_separation_J_m2": {"r²SCAN": 0.81, "PBEsol": 0.86}, "notes": ["On parting, 12 Cu of the leads moved by over 1 Å (up to 3.9), and the work includes whatever that rebuilding gains."]}}, "bonds_and_charges_in_r²SCAN": {"O": {"its_atoms": {"O": {"atoms": 9}}, "their_neighbours": {"O-O": {"shortest_A": 2.71}, "O-Al": {"shortest_A": 1.79, "within_2.24_A": {"for_each_atom": 3.0, "mean_A": 1.82}}, "O-Cu": {"shortest_A": 3.04}}, "the_leads'_atoms_that_it_touches_beyond_that_range": {"Al": {"atoms": 9}}}, "the leads' deeper relaxed planes": {"lower CuAl2": {"Al": {"atoms": 12}, "Cu": {"atoms": 6}}, "upper CuAl2": {"Al": {"atoms": 15}, "Cu": {"atoms": 6}}}}, "notes": ["From the bottom up, the repeat's layers of atoms around the O are 3 Al / 7 Cu + 2 Al / 4 Al / 9 O + 5 Al (over 1.2 Å) / 6 Cu + 3 Al / 3 Al, with 0.9, 2.2, 1.2, 2.7 and 1.0 Å between their mean heights. One plane there is crossed by no bond of under 2.94 Å between the leads' atoms.", "On parting, 3 Al of the leads moved by over 1 Å (up to 2.0), and the work includes whatever that rebuilding gains.", "In r²SCAN, PBEsol and LAK: a crystal's potential in the slab strays from its bulk's by over 0.15 eV somewhere, so the slab may be too short."], "structure": {"about": "The relaxed slab. Its first 21 atoms and its next 27 are perfect crystal, which the lower and the upper lead continue.", "cell_A": [[8.3567, 0.0, 0.0], [-4.0469, 7.3115, 0.0], [0.0, 0.0, 38.0]], "atoms_A": [["Al", 5.603, 0.054, 10.744], ["Al", -2.666, 4.929, 10.744], ["Al", 1.469, 2.492, 10.744], ["Al", 2.85, 0.109, 9.392], ["Al", 2.937, 4.983, 9.392], ["Al", -1.285, 2.546, 9.392], ["Al", 4.222, 2.437, 9.392], ["Al", 0.0, 0.0, 9.392], ["Al", 0.088, 4.874, 9.392], ["Al", 1.469, 2.492, 8.041], ["Al", 5.603, 0.054, 8.041], ["Al", -2.666, 4.929, 8.041], ["Cu", 1.425, 0.054, 7.27], ["Cu", 1.512, 4.929, 7.27], ["Cu", 5.647, 2.492, 7.27], ["Cu", -0.555, 6.147, 7.27], ["Cu", 3.58, 3.71, 7.27], ["Cu", -0.642, 1.273, 7.27], ["Al", 3.536, 1.273, 6.5], ["Al", 3.624, 6.147, 6.5], ["Al", -0.599, 3.71, 6.5], ["Cu", 2.483, 6.697, 26.228], ["Cu", 2.395, 1.822, 26.228], ["Cu", -1.739, 4.26, 26.228], ["Cu", 4.55, 5.478, 26.228], ["Cu", 4.462, 0.604, 26.228], ["Cu", 0.328, 3.041, 26.228], ["Al", 4.506, 3.041, 26.998], ["Al", 0.372, 5.478, 26.998], ["Al", 0.284, 0.604, 26.998], ["Al", 1.753, 3.095, 28.35], ["Al", -2.382, 5.533, 28.35], ["Al", 5.887, 0.658, 28.35], ["Al", 3.125, 5.424, 28.35], ["Al", 3.038, 0.55, 28.35], ["Al", -1.097, 2.987, 28.35], ["Al", 0.372, 5.478, 29.701], ["Al", 0.284, 0.604, 29.701], ["Al", 4.506, 3.041, 29.701], ["Cu", 4.462, 0.604, 30.472], ["Cu", 0.328, 3.041, 30.472], ["Cu", 4.55, 5.478, 30.472], ["Cu", 2.483, 6.697, 30.472], ["Cu", 2.395, 1.822, 30.472], ["Cu", -1.739, 4.26, 30.472], ["Al", 2.439, 4.26, 31.242], ["Al", -1.696, 6.697, 31.242], ["Al", 6.573, 1.822, 31.242], ["Al", 4.419, 3.161, 18.029], ["Al", 0.116, 0.954, 18.105], ["Al", 0.564, 5.617, 18.096], ["Cu", 1.493, 4.923, 15.749], ["Cu", 5.611, 2.451, 15.679], ["Cu", 1.424, 0.038, 15.722], ["Cu", 3.565, 3.649, 15.757], ["Cu", -0.623, 1.276, 15.769], ["Cu", -0.554, 6.128, 15.806], ["Al", 3.634, 6.098, 14.951], ["Al", -0.628, 3.702, 14.96], ["Al", 3.519, 1.229, 14.915], ["Al", 0.872, 6.166, 13.584], ["Al", 4.95, 3.699, 13.565], ["Al", 0.767, 1.323, 13.582], ["Al", 6.33, 1.213, 13.569], ["Al", -1.933, 6.141, 13.561], ["Al", 2.155, 3.672, 13.582], ["Al", 3.528, 1.266, 12.226], ["Al", 3.61, 6.147, 12.237], ["Al", -0.584, 3.701, 12.24], ["Cu", -0.548, 6.138, 11.489], ["Cu", 3.579, 3.702, 11.481], ["Cu", -0.638, 1.27, 11.478], ["Cu", 1.516, 4.925, 11.477], ["Cu", 5.649, 2.487, 11.492], ["Cu", 1.417, 0.048, 11.485], ["Al", 5.805, 0.753, 19.803], ["Al", 1.706, 3.157, 19.797], ["Al", -2.35, 5.743, 17.882], ["Al", -1.189, 3.46, 19.708], ["Al", 3.4, 5.698, 19.699], ["Al", 3.034, 0.702, 19.63], ["Al", 4.485, 3.072, 21.695], ["Al", 0.316, 5.486, 21.742], ["Al", 0.253, 0.611, 21.737], ["Cu", 4.503, 5.487, 22.018], ["Cu", 4.427, 0.602, 21.896], ["Cu", 0.315, 3.051, 21.988], ["Cu", -1.768, 4.236, 21.99], ["Cu", 2.465, 6.71, 21.939], ["Cu", 2.374, 1.833, 21.888], ["Al", 6.542, 1.823, 22.869], ["Al", 2.407, 4.273, 22.854], ["Al", -1.743, 6.696, 22.825], ["Al", 3.792, 1.836, 24.118], ["Al", -0.328, 4.297, 24.154], ["Al", 3.883, 6.747, 24.159], ["Al", 5.187, 4.2, 24.153], ["Al", 1.056, 6.676, 24.14], ["Al", 0.996, 1.792, 24.146], ["Al", 2.437, 4.259, 25.511], ["Al", -1.695, 6.706, 25.481], ["Al", 6.573, 1.816, 25.513], ["O", -0.941, 6.421, 18.805], ["O", 1.668, 1.613, 18.839], ["O", 3.173, 4.002, 19.138], ["O", 4.466, 1.561, 18.884], ["O", 5.88, 4.084, 18.619], ["O", 7.226, 1.692, 19.216], ["O", 4.601, 6.555, 18.671], ["O", 1.905, 6.473, 18.951], ["O", 0.368, 4.052, 18.972], ["Al", 5.634, 0.056, 16.045], ["Al", 1.484, 2.485, 16.095], ["Cu", -2.68, 4.912, 15.605]]}, "run_times": ["r²SCAN relaxation of a bulk crystal, in our DFT code (6 atoms): 23 s on 16 vCPUs (AMD EPYC).", "r²SCAN relaxation of the bulk crystals on their common plane lattice, in our DFT code (6 atoms): 23 s on 16 vCPUs (AMD EPYC).", "search for the stack's forms with the learned potentials PET-MAD-XS and PET-MAD, 7 runs (114 atoms): 1,362 to 3,736 s each on 16 vCPUs (AMD EPYC, Intel Xeon).", "r²SCAN relaxation of the stack, in our DFT code, 13 runs (111 to 117 atoms): 13 to 69 s each on one H200.", "r²SCAN single point of a strained bulk crystal, in our DFT code (6 atoms): 49 s on 16 vCPUs (AMD EPYC).", "r²SCAN relaxation of the stack, in our DFT code (114 atoms): 16 s on one H100.", "r²SCAN single point, in our DFT code, 5 runs (48 to 114 atoms): 21 to 46 s each on one H200.", "search for the weakest cut with the learned potentials PET-MAD-XS and PET-MAD, 2 runs (114 atoms): 260 to 420 s each on 16 vCPUs (AMD EPYC).", "r²SCAN relaxation of one of the parted halves, in our DFT code, 8 runs (48 to 66 atoms): 8 to 16 s each on one H200.", "PBEsol relaxation of a bulk crystal, in our DFT code (6 atoms): 22 s on 16 vCPUs (AMD EPYC).", "PBEsol single point, in our DFT code, 3 runs (48 to 114 atoms): 15 to 26 s each on one H200.", "RPBE relaxation of a bulk crystal, in our DFT code (6 atoms): 25 s on 16 vCPUs (AMD EPYC).", "RPBE single point, in our DFT code, 3 runs (48 to 114 atoms): 17 to 22 s each on one H200.", "r²SCAN transmission in our DFT code, 3 runs (201 atoms): 74 to 83 s each on one H200.", "PBEsol transmission in our DFT code (201 atoms): 60 s on one H200.", "LAK transmission in our DFT code (201 atoms): 84 s on one H200."]}